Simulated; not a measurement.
{"series": "the P vacancy in a stack of Al₂O₃ on In-terminated InP(001), by its depth at interface 1, the upper cation-terminated (001) face of InP under Al₂O₃", "what_changes": "its depth, and with it the local bonds and strain, and the potential of any built-in field, which in a glass is an accident of this small cell", "about": "These values are gathered from the members' own records, and the series may have further members that aren't given here. A pair of members is compared in the methods that have both. The methods disagree on it if two put it in opposite orders, each by more than any stated margin, and it's otherwise too close to tell if one is within that margin. Signs are counted likewise. A percentage is null where the mean size is within the margin. Agreement between methods doesn't show that they're right.", "quantities": [{"quantity": "the level +1/0, in eV over the valence edge of InP", "methods_and_checks": ["Plane-wave PAW DFT, with waves that fade out about a cutoff of 510 eV and end at 561, the one k-point (¼, ¼, ¼) and 0.01 eV of Gaussian smearing. The meta-GGA r²SCAN and the screened hybrid HSE06 each relaxed all the atoms, at a fixed lattice. Each cell is a periodic stack of 200 to 350 atoms or so, and a charge's images are corrected for in a model of layered dielectrics. Each charge has the lowest form that a search found near that site with the charge kept at the defect. Where a level lies outside the stack's gap, one of its charges is only metastable, and may lie several eV over a form that gives its carrier to the bands. A layer's band edges are calculated apart, in the same functional on a k-mesh, and lined up by the potential at its inner atoms. They are the bulk material's, and lack a thin layer's confinement, though a monolayer's are those of the lone sheet. A crystal's have r²SCAN's shift from spin–orbit coupling, which nothing else has, and a glass's lie in the tails of its bands. Against 10 measured levels of dangling bonds at Si and SiC under SiO₂, HSE06 was 0.58 eV off on average (28% of the gap). That failed our check, as it did no better between like cases than predicting no change. On Si its +1/0 levels were on average 0.31 eV too low (28%), and its 0/−1 levels 0.13 eV too high (12%). On SiC those of a C adatom over a second-layer C, which may not be the measured centre, were 2.01 eV too high (62%). Against 46 measured levels of main-group defects in bulk crystals, placed in the middle of such stacks' channels, HSE06 gave a value for 43, and was 0.13 eV off on average (7% of the gap). That missed our marks, but beat predicting no change between like cases. Against 24 measured levels of transition metals placed likewise, HSE06 was 0.18 eV off on average (13% of the gap). That passed our check. Against 9 measured levels in insulators, which are less surely assigned, HSE06 gave a value for 7, and was 0.54 eV off on average (8% of the insulator's calculated gap), mostly too low. That missed our marks, but beat predicting no change between like cases. Against 36 measured valence offsets at insulators, HSE06 was 0.73 eV off on average (36% of their size), mostly too low. That missed our marks, but beat predicting no change between like cases. HSE06's isotropic hyperfine couplings were a median of 22% from 9 measured ones. That missed our marks, but beat predicting no change between like cases. On Al₂O₃ on In-terminated InP(001): The disorder of so small a cell leaves a built-in field of about 0.5 V/nm in the film, in HSE06, which shifts its levels with depth."], "members": [{"member": "8.0 Å into the InP from interface 1, the upper cation-terminated (001) face of InP under Al₂O₃ (at P57, which was bonded to four In)", "note": "In HSE06 these two charges are never the lowest together. In charge +1 the atoms ended in different forms in HSE06 and r²SCAN, so part of their difference is one of structure.", "HSE06": 1.12, "HISS": 1.37, "TASK": 0.83}, {"member": "5.0 Å into the InP from interface 1, the upper cation-terminated (001) face of InP under Al₂O₃ (at P78, which was bonded to four In)", "note": "In HSE06 these two charges are never the lowest together. In HSE06's charge +3, +2, +1 and 0 the stack has rebonded well beyond the defect, and an atom over 5 Å away has moved by over 1 Å. Its energy and levels include that rearrangement. In HSE06's charge +3, +2, +1 and 0 the atoms that have moved or rebonded reach nearly or right across the cell, so that form may need its own periodic images. ", "HSE06": 1.28, "HISS": 1.56, "TASK": 0.98, "r²SCAN": 0.92}, {"member": "2.0 Å into the InP from interface 1, the upper cation-terminated (001) face of InP under Al₂O₃ (at P89, which was bonded to four In)", "note": "In HSE06 these atoms have left their sites in the clean stack, by up to 1.7 Å: in charge +1, 0 and −1, In99. The energies and levels of such a charge include that rearrangement. In charge +1 the atoms ended in different forms in HSE06 and r²SCAN, so part of their difference is one of structure. In HSE06's charge −1 the atoms that have moved or rebonded reach nearly or right across the cell, so that form may need its own periodic images. In a cell of twice the area, charge 0 didn't stay at the defect or gave no result, so it may be bound only by the small cell.", "HSE06": 1.2, "HISS": 1.42, "TASK": 0.94, "r²SCAN": 0.88}]}, {"quantity": "the level +1/−1, in eV over the valence edge of InP", "methods_and_checks": ["Plane-wave PAW DFT, with waves that fade out about a cutoff of 510 eV and end at 561, the one k-point (¼, ¼, ¼) and 0.01 eV of Gaussian smearing. The meta-GGA r²SCAN and the screened hybrid HSE06 each relaxed all the atoms, at a fixed lattice. Each cell is a periodic stack of 200 to 350 atoms or so, and a charge's images are corrected for in a model of layered dielectrics. Each charge has the lowest form that a search found near that site with the charge kept at the defect. Where a level lies outside the stack's gap, one of its charges is only metastable, and may lie several eV over a form that gives its carrier to the bands. A layer's band edges are calculated apart, in the same functional on a k-mesh, and lined up by the potential at its inner atoms. They are the bulk material's, and lack a thin layer's confinement, though a monolayer's are those of the lone sheet. A crystal's have r²SCAN's shift from spin–orbit coupling, which nothing else has, and a glass's lie in the tails of its bands. Against 10 measured levels of dangling bonds at Si and SiC under SiO₂, HSE06 was 0.58 eV off on average (28% of the gap). That failed our check, as it did no better between like cases than predicting no change. On Si its +1/0 levels were on average 0.31 eV too low (28%), and its 0/−1 levels 0.13 eV too high (12%). On SiC those of a C adatom over a second-layer C, which may not be the measured centre, were 2.01 eV too high (62%). Against 46 measured levels of main-group defects in bulk crystals, placed in the middle of such stacks' channels, HSE06 gave a value for 43, and was 0.13 eV off on average (7% of the gap). That missed our marks, but beat predicting no change between like cases. Against 24 measured levels of transition metals placed likewise, HSE06 was 0.18 eV off on average (13% of the gap). That passed our check. Against 9 measured levels in insulators, which are less surely assigned, HSE06 gave a value for 7, and was 0.54 eV off on average (8% of the insulator's calculated gap), mostly too low. That missed our marks, but beat predicting no change between like cases. Against 36 measured valence offsets at insulators, HSE06 was 0.73 eV off on average (36% of their size), mostly too low. That missed our marks, but beat predicting no change between like cases. HSE06's isotropic hyperfine couplings were a median of 22% from 9 measured ones. That missed our marks, but beat predicting no change between like cases. On Al₂O₃ on In-terminated InP(001): The disorder of so small a cell leaves a built-in field of about 0.5 V/nm in the film, in HSE06, which shifts its levels with depth."], "members": [{"member": "8.0 Å into the InP from interface 1, the upper cation-terminated (001) face of InP under Al₂O₃ (at P57, which was bonded to four In)", "note": "In charge +1 the atoms ended in different forms in HSE06 and r²SCAN, so part of their difference is one of structure.", "HSE06": 1.05, "HISS": 1.31, "TASK": 0.76, "r²SCAN": 0.77}, {"member": "5.0 Å into the InP from interface 1, the upper cation-terminated (001) face of InP under Al₂O₃ (at P78, which was bonded to four In)", "note": "In HSE06's charge +3, +2, +1 and 0 the stack has rebonded well beyond the defect, and an atom over 5 Å away has moved by over 1 Å. Its energy and levels include that rearrangement. In HSE06's charge +3, +2, +1 and 0 the atoms that have moved or rebonded reach nearly or right across the cell, so that form may need its own periodic images. ", "HSE06": 1.11, "HISS": 1.39, "TASK": 0.76, "r²SCAN": 0.79}], "agreement": {"margin": 0.05, "HISS against HSE06": {"on_each_member's_sign": {"agree": 2, "disagree": 0}, "on_each_pair's_order": {"agree": 1, "disagree": 0}, "mean_difference": 0.27, "mean_absolute_difference_as_percent_of_the_mean_size": 25.0, "mean_absolute_difference_in_changes_between_members_as_percent_of_their_mean_size": 33.3}, "TASK against HSE06": {"on_each_member's_sign": {"agree": 2, "disagree": 0}, "on_each_pair's_order": {"agree": 0, "disagree": 0, "too_close_to_tell": 1}, "mean_difference": -0.32, "mean_absolute_difference_as_percent_of_the_mean_size": 29.6, "mean_absolute_difference_in_changes_between_members_as_percent_of_their_mean_size": 100.0}, "r²SCAN against HSE06": {"on_each_member's_sign": {"agree": 2, "disagree": 0}, "on_each_pair's_order": {"agree": 0, "disagree": 0, "too_close_to_tell": 1}, "mean_difference": -0.3, "mean_absolute_difference_as_percent_of_the_mean_size": 27.8, "mean_absolute_difference_in_changes_between_members_as_percent_of_their_mean_size": 66.7}}}, {"quantity": "the level 0/−1, in eV over the valence edge of InP", "methods_and_checks": ["Plane-wave PAW DFT, with waves that fade out about a cutoff of 510 eV and end at 561, the one k-point (¼, ¼, ¼) and 0.01 eV of Gaussian smearing. The meta-GGA r²SCAN and the screened hybrid HSE06 each relaxed all the atoms, at a fixed lattice. Each cell is a periodic stack of 200 to 350 atoms or so, and a charge's images are corrected for in a model of layered dielectrics. Each charge has the lowest form that a search found near that site with the charge kept at the defect. Where a level lies outside the stack's gap, one of its charges is only metastable, and may lie several eV over a form that gives its carrier to the bands. A layer's band edges are calculated apart, in the same functional on a k-mesh, and lined up by the potential at its inner atoms. They are the bulk material's, and lack a thin layer's confinement, though a monolayer's are those of the lone sheet. A crystal's have r²SCAN's shift from spin–orbit coupling, which nothing else has, and a glass's lie in the tails of its bands. Against 10 measured levels of dangling bonds at Si and SiC under SiO₂, HSE06 was 0.58 eV off on average (28% of the gap). That failed our check, as it did no better between like cases than predicting no change. On Si its +1/0 levels were on average 0.31 eV too low (28%), and its 0/−1 levels 0.13 eV too high (12%). On SiC those of a C adatom over a second-layer C, which may not be the measured centre, were 2.01 eV too high (62%). Against 46 measured levels of main-group defects in bulk crystals, placed in the middle of such stacks' channels, HSE06 gave a value for 43, and was 0.13 eV off on average (7% of the gap). That missed our marks, but beat predicting no change between like cases. Against 24 measured levels of transition metals placed likewise, HSE06 was 0.18 eV off on average (13% of the gap). That passed our check. Against 9 measured levels in insulators, which are less surely assigned, HSE06 gave a value for 7, and was 0.54 eV off on average (8% of the insulator's calculated gap), mostly too low. That missed our marks, but beat predicting no change between like cases. Against 36 measured valence offsets at insulators, HSE06 was 0.73 eV off on average (36% of their size), mostly too low. That missed our marks, but beat predicting no change between like cases. HSE06's isotropic hyperfine couplings were a median of 22% from 9 measured ones. That missed our marks, but beat predicting no change between like cases. On Al₂O₃ on In-terminated InP(001): The disorder of so small a cell leaves a built-in field of about 0.5 V/nm in the film, in HSE06, which shifts its levels with depth."], "members": [{"member": "8.0 Å into the InP from interface 1, the upper cation-terminated (001) face of InP under Al₂O₃ (at P57, which was bonded to four In)", "note": "In HSE06 these two charges are never the lowest together. In charge +1 the atoms ended in different forms in HSE06 and r²SCAN, so part of their difference is one of structure.", "HSE06": 0.99, "HISS": 1.26, "TASK": 0.69, "r²SCAN": 0.71}, {"member": "5.0 Å into the InP from interface 1, the upper cation-terminated (001) face of InP under Al₂O₃ (at P78, which was bonded to four In)", "note": "In HSE06 these two charges are never the lowest together. In HSE06's charge +3, +2, +1 and 0 the stack has rebonded well beyond the defect, and an atom over 5 Å away has moved by over 1 Å. Its energy and levels include that rearrangement. In HSE06's charge +3, +2, +1 and 0 the atoms that have moved or rebonded reach nearly or right across the cell, so that form may need its own periodic images. ", "HSE06": 0.95, "HISS": 1.22, "TASK": 0.54, "r²SCAN": 0.67}, {"member": "2.0 Å into the InP from interface 1, the upper cation-terminated (001) face of InP under Al₂O₃ (at P89, which was bonded to four In)", "note": "In HSE06 these atoms have left their sites in the clean stack, by up to 1.7 Å: in charge +1, 0 and −1, In99. The energies and levels of such a charge include that rearrangement. In charge +1 the atoms ended in different forms in HSE06 and r²SCAN, so part of their difference is one of structure. In HSE06's charge −1 the atoms that have moved or rebonded reach nearly or right across the cell, so that form may need its own periodic images. In a cell of twice the area, charge 0 didn't stay at the defect or gave no result, so it may be bound only by the small cell.", "HSE06": 1.26, "HISS": 1.54, "TASK": 1.15, "r²SCAN": 0.99}], "agreement": {"margin": 0.05, "HISS against HSE06": {"on_each_member's_sign": {"agree": 3, "disagree": 0}, "on_each_pair's_order": {"agree": 2, "disagree": 0, "too_close_to_tell": 1}, "mean_difference": 0.273, "mean_absolute_difference_as_percent_of_the_mean_size": 25.6, "mean_absolute_difference_in_changes_between_members_as_percent_of_their_mean_size": 3.2}, "TASK against HSE06": {"on_each_member's_sign": {"agree": 3, "disagree": 0}, "on_each_pair's_order": {"agree": 2, "disagree": 0, "too_close_to_tell": 1}, "mean_difference": -0.273, "mean_absolute_difference_as_percent_of_the_mean_size": 25.6, "mean_absolute_difference_in_changes_between_members_as_percent_of_their_mean_size": 96.8}, "r²SCAN against HSE06": {"on_each_member's_sign": {"agree": 3, "disagree": 0}, "on_each_pair's_order": {"agree": 2, "disagree": 0, "too_close_to_tell": 1}, "mean_difference": -0.277, "mean_absolute_difference_as_percent_of_the_mean_size": 25.9, "mean_absolute_difference_in_changes_between_members_as_percent_of_their_mean_size": 3.2}}}, {"quantity": "the formation energy of charge +1, in eV, with atoms exchanged with their elements and the Fermi level at the valence edge of InP"}, {"quantity": "the formation energy of charge 0, in eV, with atoms exchanged with their elements"}, {"quantity": "the formation energy of charge −1, in eV, with atoms exchanged with their elements and the Fermi level at the valence edge of InP"}, {"quantity": "the level +3/+2, in eV over the valence edge of InP", "methods_and_checks": ["Plane-wave PAW DFT, with waves that fade out about a cutoff of 510 eV and end at 561, the one k-point (¼, ¼, ¼) and 0.01 eV of Gaussian smearing. The meta-GGA r²SCAN and the screened hybrid HSE06 each relaxed all the atoms, at a fixed lattice. Each cell is a periodic stack of 200 to 350 atoms or so, and a charge's images are corrected for in a model of layered dielectrics. Each charge has the lowest form that a search found near that site with the charge kept at the defect. Where a level lies outside the stack's gap, one of its charges is only metastable, and may lie several eV over a form that gives its carrier to the bands. A layer's band edges are calculated apart, in the same functional on a k-mesh, and lined up by the potential at its inner atoms. They are the bulk material's, and lack a thin layer's confinement, though a monolayer's are those of the lone sheet. A crystal's have r²SCAN's shift from spin–orbit coupling, which nothing else has, and a glass's lie in the tails of its bands. Against 10 measured levels of dangling bonds at Si and SiC under SiO₂, HSE06 was 0.58 eV off on average (28% of the gap). That failed our check, as it did no better between like cases than predicting no change. On Si its +1/0 levels were on average 0.31 eV too low (28%), and its 0/−1 levels 0.13 eV too high (12%). On SiC those of a C adatom over a second-layer C, which may not be the measured centre, were 2.01 eV too high (62%). Against 46 measured levels of main-group defects in bulk crystals, placed in the middle of such stacks' channels, HSE06 gave a value for 43, and was 0.13 eV off on average (7% of the gap). That missed our marks, but beat predicting no change between like cases. Against 24 measured levels of transition metals placed likewise, HSE06 was 0.18 eV off on average (13% of the gap). That passed our check. Against 9 measured levels in insulators, which are less surely assigned, HSE06 gave a value for 7, and was 0.54 eV off on average (8% of the insulator's calculated gap), mostly too low. That missed our marks, but beat predicting no change between like cases. Against 36 measured valence offsets at insulators, HSE06 was 0.73 eV off on average (36% of their size), mostly too low. That missed our marks, but beat predicting no change between like cases. HSE06's isotropic hyperfine couplings were a median of 22% from 9 measured ones. That missed our marks, but beat predicting no change between like cases. On Al₂O₃ on In-terminated InP(001): The disorder of so small a cell leaves a built-in field of about 0.5 V/nm in the film, in HSE06, which shifts its levels with depth."], "members": [{"member": "5.0 Å into the InP from interface 1, the upper cation-terminated (001) face of InP under Al₂O₃ (at P78, which was bonded to four In)", "note": "In HSE06 these two charges are never the lowest together. In HSE06's charge +3, +2, +1 and 0 the stack has rebonded well beyond the defect, and an atom over 5 Å away has moved by over 1 Å. Its energy and levels include that rearrangement. In HSE06's charge +3, +2, +1 and 0 the atoms that have moved or rebonded reach nearly or right across the cell, so that form may need its own periodic images. ", "HSE06": 0.64, "HISS": 0.79, "TASK": 0.32, "r²SCAN": 0.32}, {"member": "2.0 Å into the InP from interface 1, the upper cation-terminated (001) face of InP under Al₂O₃ (at P89, which was bonded to four In)", "note": "In HSE06 these two charges are never the lowest together. In HSE06 these atoms have left their sites in the clean stack, by up to 1.7 Å: in charge +1, 0 and −1, In99. The energies and levels of such a charge include that rearrangement. In charge +1 the atoms ended in different forms in HSE06 and r²SCAN, so part of their difference is one of structure. In HSE06's charge −1 the atoms that have moved or rebonded reach nearly or right across the cell, so that form may need its own periodic images. In a cell of twice the area, charge 0 didn't stay at the defect or gave no result, so it may be bound only by the small cell.", "HSE06": 0.58, "HISS": 0.73, "TASK": 0.13, "r²SCAN": 0.24}], "agreement": {"margin": 0.05, "HISS against HSE06": {"on_each_member's_sign": {"agree": 2, "disagree": 0}, "on_each_pair's_order": {"agree": 1, "disagree": 0}, "mean_difference": 0.15, "mean_absolute_difference_as_percent_of_the_mean_size": 24.6, "mean_absolute_difference_in_changes_between_members_as_percent_of_their_mean_size": 0.0}, "TASK against HSE06": {"on_each_member's_sign": {"agree": 2, "disagree": 0}, "on_each_pair's_order": {"agree": 1, "disagree": 0}, "mean_difference": -0.385, "mean_absolute_difference_as_percent_of_the_mean_size": 63.1, "mean_absolute_difference_in_changes_between_members_as_percent_of_their_mean_size": 216.7}, "r²SCAN against HSE06": {"on_each_member's_sign": {"agree": 2, "disagree": 0}, "on_each_pair's_order": {"agree": 1, "disagree": 0}, "mean_difference": -0.33, "mean_absolute_difference_as_percent_of_the_mean_size": 54.1, "mean_absolute_difference_in_changes_between_members_as_percent_of_their_mean_size": 33.3}}}, {"quantity": "the level +3/+1, in eV over the valence edge of InP", "methods_and_checks": ["Plane-wave PAW DFT, with waves that fade out about a cutoff of 510 eV and end at 561, the one k-point (¼, ¼, ¼) and 0.01 eV of Gaussian smearing. The meta-GGA r²SCAN and the screened hybrid HSE06 each relaxed all the atoms, at a fixed lattice. Each cell is a periodic stack of 200 to 350 atoms or so, and a charge's images are corrected for in a model of layered dielectrics. Each charge has the lowest form that a search found near that site with the charge kept at the defect. Where a level lies outside the stack's gap, one of its charges is only metastable, and may lie several eV over a form that gives its carrier to the bands. A layer's band edges are calculated apart, in the same functional on a k-mesh, and lined up by the potential at its inner atoms. They are the bulk material's, and lack a thin layer's confinement, though a monolayer's are those of the lone sheet. A crystal's have r²SCAN's shift from spin–orbit coupling, which nothing else has, and a glass's lie in the tails of its bands. Against 10 measured levels of dangling bonds at Si and SiC under SiO₂, HSE06 was 0.58 eV off on average (28% of the gap). That failed our check, as it did no better between like cases than predicting no change. On Si its +1/0 levels were on average 0.31 eV too low (28%), and its 0/−1 levels 0.13 eV too high (12%). On SiC those of a C adatom over a second-layer C, which may not be the measured centre, were 2.01 eV too high (62%). Against 46 measured levels of main-group defects in bulk crystals, placed in the middle of such stacks' channels, HSE06 gave a value for 43, and was 0.13 eV off on average (7% of the gap). That missed our marks, but beat predicting no change between like cases. Against 24 measured levels of transition metals placed likewise, HSE06 was 0.18 eV off on average (13% of the gap). That passed our check. Against 9 measured levels in insulators, which are less surely assigned, HSE06 gave a value for 7, and was 0.54 eV off on average (8% of the insulator's calculated gap), mostly too low. That missed our marks, but beat predicting no change between like cases. Against 36 measured valence offsets at insulators, HSE06 was 0.73 eV off on average (36% of their size), mostly too low. That missed our marks, but beat predicting no change between like cases. HSE06's isotropic hyperfine couplings were a median of 22% from 9 measured ones. That missed our marks, but beat predicting no change between like cases. On Al₂O₃ on In-terminated InP(001): The disorder of so small a cell leaves a built-in field of about 0.5 V/nm in the film, in HSE06, which shifts its levels with depth."], "members": [{"member": "5.0 Å into the InP from interface 1, the upper cation-terminated (001) face of InP under Al₂O₃ (at P78, which was bonded to four In)", "note": "In HSE06's charge +3, +2, +1 and 0 the stack has rebonded well beyond the defect, and an atom over 5 Å away has moved by over 1 Å. Its energy and levels include that rearrangement. In HSE06's charge +3, +2, +1 and 0 the atoms that have moved or rebonded reach nearly or right across the cell, so that form may need its own periodic images. ", "HSE06": 0.44, "HISS": 0.64, "TASK": 0.1, "r²SCAN": 0.14}, {"member": "2.0 Å into the InP from interface 1, the upper cation-terminated (001) face of InP under Al₂O₃ (at P89, which was bonded to four In)", "note": "In HSE06 these atoms have left their sites in the clean stack, by up to 1.7 Å: in charge +1, 0 and −1, In99. The energies and levels of such a charge include that rearrangement. In charge +1 the atoms ended in different forms in HSE06 and r²SCAN, so part of their difference is one of structure. In HSE06's charge −1 the atoms that have moved or rebonded reach nearly or right across the cell, so that form may need its own periodic images. In a cell of twice the area, charge 0 didn't stay at the defect or gave no result, so it may be bound only by the small cell.", "HSE06": -0.01, "HISS": 0.14, "TASK": -0.28, "r²SCAN": -0.33}], "agreement": {"margin": 0.05, "HISS against HSE06": {"on_each_member's_sign": {"agree": 1, "disagree": 0, "too_close_to_tell": 1}, "on_each_pair's_order": {"agree": 1, "disagree": 0}, "mean_difference": 0.175, "mean_absolute_difference_as_percent_of_the_mean_size": 77.8, "mean_absolute_difference_in_changes_between_members_as_percent_of_their_mean_size": 11.1}, "TASK against HSE06": {"on_each_member's_sign": {"agree": 1, "disagree": 0, "too_close_to_tell": 1}, "on_each_pair's_order": {"agree": 1, "disagree": 0}, "mean_difference": -0.305, "mean_absolute_difference_as_percent_of_the_mean_size": 135.6, "mean_absolute_difference_in_changes_between_members_as_percent_of_their_mean_size": 15.6}, "r²SCAN against HSE06": {"on_each_member's_sign": {"agree": 1, "disagree": 0, "too_close_to_tell": 1}, "on_each_pair's_order": {"agree": 1, "disagree": 0}, "mean_difference": -0.31, "mean_absolute_difference_as_percent_of_the_mean_size": 137.8, "mean_absolute_difference_in_changes_between_members_as_percent_of_their_mean_size": 4.4}}}, {"quantity": "the level +2/+1, in eV over the valence edge of InP", "methods_and_checks": ["Plane-wave PAW DFT, with waves that fade out about a cutoff of 510 eV and end at 561, the one k-point (¼, ¼, ¼) and 0.01 eV of Gaussian smearing. The meta-GGA r²SCAN and the screened hybrid HSE06 each relaxed all the atoms, at a fixed lattice. Each cell is a periodic stack of 200 to 350 atoms or so, and a charge's images are corrected for in a model of layered dielectrics. Each charge has the lowest form that a search found near that site with the charge kept at the defect. Where a level lies outside the stack's gap, one of its charges is only metastable, and may lie several eV over a form that gives its carrier to the bands. A layer's band edges are calculated apart, in the same functional on a k-mesh, and lined up by the potential at its inner atoms. They are the bulk material's, and lack a thin layer's confinement, though a monolayer's are those of the lone sheet. A crystal's have r²SCAN's shift from spin–orbit coupling, which nothing else has, and a glass's lie in the tails of its bands. Against 10 measured levels of dangling bonds at Si and SiC under SiO₂, HSE06 was 0.58 eV off on average (28% of the gap). That failed our check, as it did no better between like cases than predicting no change. On Si its +1/0 levels were on average 0.31 eV too low (28%), and its 0/−1 levels 0.13 eV too high (12%). On SiC those of a C adatom over a second-layer C, which may not be the measured centre, were 2.01 eV too high (62%). Against 46 measured levels of main-group defects in bulk crystals, placed in the middle of such stacks' channels, HSE06 gave a value for 43, and was 0.13 eV off on average (7% of the gap). That missed our marks, but beat predicting no change between like cases. Against 24 measured levels of transition metals placed likewise, HSE06 was 0.18 eV off on average (13% of the gap). That passed our check. Against 9 measured levels in insulators, which are less surely assigned, HSE06 gave a value for 7, and was 0.54 eV off on average (8% of the insulator's calculated gap), mostly too low. That missed our marks, but beat predicting no change between like cases. Against 36 measured valence offsets at insulators, HSE06 was 0.73 eV off on average (36% of their size), mostly too low. That missed our marks, but beat predicting no change between like cases. HSE06's isotropic hyperfine couplings were a median of 22% from 9 measured ones. That missed our marks, but beat predicting no change between like cases. On Al₂O₃ on In-terminated InP(001): The disorder of so small a cell leaves a built-in field of about 0.5 V/nm in the film, in HSE06, which shifts its levels with depth."], "members": [{"member": "5.0 Å into the InP from interface 1, the upper cation-terminated (001) face of InP under Al₂O₃ (at P78, which was bonded to four In)", "note": "In HSE06 these two charges are never the lowest together. In HSE06's charge +3, +2, +1 and 0 the stack has rebonded well beyond the defect, and an atom over 5 Å away has moved by over 1 Å. Its energy and levels include that rearrangement. In HSE06's charge +3, +2, +1 and 0 the atoms that have moved or rebonded reach nearly or right across the cell, so that form may need its own periodic images. ", "HSE06": 0.25, "HISS": 0.5, "TASK": -0.13, "r²SCAN": -0.04}, {"member": "2.0 Å into the InP from interface 1, the upper cation-terminated (001) face of InP under Al₂O₃ (at P89, which was bonded to four In)", "note": "In HSE06 these two charges are never the lowest together. In HSE06 these atoms have left their sites in the clean stack, by up to 1.7 Å: in charge +1, 0 and −1, In99. The energies and levels of such a charge include that rearrangement. In charge +1 the atoms ended in different forms in HSE06 and r²SCAN, so part of their difference is one of structure. In HSE06's charge −1 the atoms that have moved or rebonded reach nearly or right across the cell, so that form may need its own periodic images. In a cell of twice the area, charge 0 didn't stay at the defect or gave no result, so it may be bound only by the small cell.", "HSE06": -0.6, "HISS": -0.46, "TASK": -0.68, "r²SCAN": -0.9}], "agreement": {"margin": 0.05, "HISS against HSE06": {"on_each_member's_sign": {"agree": 2, "disagree": 0}, "on_each_pair's_order": {"agree": 1, "disagree": 0}, "mean_difference": 0.195, "mean_absolute_difference_as_percent_of_the_mean_size": 45.9, "mean_absolute_difference_in_changes_between_members_as_percent_of_their_mean_size": 12.9}, "TASK against HSE06": {"on_each_member's_sign": {"agree": 1, "disagree": 1}, "on_each_pair's_order": {"agree": 1, "disagree": 0}, "mean_difference": -0.23, "mean_absolute_difference_as_percent_of_the_mean_size": 54.1, "mean_absolute_difference_in_changes_between_members_as_percent_of_their_mean_size": 35.3}, "r²SCAN against HSE06": {"on_each_member's_sign": {"agree": 1, "disagree": 0, "too_close_to_tell": 1}, "on_each_pair's_order": {"agree": 1, "disagree": 0}, "mean_difference": -0.295, "mean_absolute_difference_as_percent_of_the_mean_size": 69.4, "mean_absolute_difference_in_changes_between_members_as_percent_of_their_mean_size": 1.2}}}, {"quantity": "the formation energy of charge +3, in eV, with atoms exchanged with their elements and the Fermi level at the valence edge of InP"}, {"quantity": "the formation energy of charge +2, in eV, with atoms exchanged with their elements and the Fermi level at the valence edge of InP"}]}